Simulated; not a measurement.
{"formula": "Cu2Ga2TeSe3", "space_group": "C2", "property": "Bader charges", "method": {"name": "r²SCAN, with Bader's analysis of the density", "program": "our DFT code", "known_error": "In our tests on over 100 crystals, our DFT code's and VASP's mean charges of an element differed by 0.01 e in the median, and by about 0.3 e at most, in perchlorates, where our DFT code's match a calculation with all the electrons."}, "notes": ["A Bader charge is not an oxidation state: in a salt it's usually smaller, and in an alloy it also counts how the atoms share the space.", "Our own script averages the atoms' charges, and gives any maximum of the density on a bond between two like atoms of a non-metal or metalloid to those atoms.", "The values leave out spin–orbit coupling.", "The remaining notes are on the crystal's structure and ground state.", "r²SCAN puts Cu's and Ag's filled d levels too high, so such a compound's gap is typically 0.6 to 1.1 eV too narrow, and can close."], "values": {"mean_charges_e": {"Cu": 0.37, "Ga": 0.96, "Te": -0.44, "Se": -0.74}, "mean_basin_volumes_Å3": {"Cu": 15.7, "Ga": 15.7, "Te": 35.2, "Se": 29.0}}, "structure": {"cell": {"a": 12.648, "b": 5.708, "c": 5.725, "beta": 116.41}, "sites": [["Cu", "4c", 0.1316, 0, 0.8688], ["Ga", "4c", 0.1282, 0.5232, 0.388], ["Te", "2a", 0, 0.2506, 0], ["Se", "2b", 0, 0.7701, 0.5], ["Se", "4c", 0.2498, 0.2641, 0.7513]], "relaxed_in": "r²SCAN", "starting_structure": "a calculated one from the Open Quantum Materials Database"}, "ground_state": {"method": "r²SCAN", "program": "our DFT code", "energy_above_hull_meV_per_atom": 14, "magnetic_order": "none"}, "run_times": {"this_property": ["Our DFT code, r²SCAN single point with Bader charges (8 atoms, 200 k-points): 34 s on 4 vCPUs (AMD EPYC)."]}}